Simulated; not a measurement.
{"title": "A matched pair for the selective deposition of W: WF₆, with Hacac as the inhibitor, on W(110) and on Si₃N₄", "precursor": "WF₆ [tungsten hexafluoride]", "inhibitor": "Hacac [acetylacetone (enol)]", "co-reactant": "H₂ [hydrogen]", "series": ["Selective deposition: each precursor, after Hacac [acetylacetone (enol)], on two surfaces. The first is bare W(110), and the second is amorphous Si₃N₄ with 4.3 NH₂ and 4.3 NH per nm²", "Selective deposition: WF₆ [tungsten hexafluoride], after each inhibitor, on two surfaces. The first is bare W(110), and the second is amorphous Si₃N₄ with 4.3 NH₂ and 4.3 NH per nm²"], "method": "Plane-wave PAW DFT, on periodic slabs. Learned potentials quenched any glass and proposed the poses and paths, and r²SCAN+rVV10 refined the lowest, so it gives the structures, bond lengths and charges. The other functionals' energies are single points on those structures, with hybrids only where the slab has a gap. A lower pose or path may exist, and only a few sorts of first reaction were searched. On a layer those were up to three sorts at what is left of the surface, and one attack on the inhibitor.", "known_errors": "Such calculations failed our test of whether they predict a measured selectivity. A kinetic rule, which we fixed beforehand, turned their energies into a call of growth on one surface, on the other, or with no selectivity. It was right for 22 of 50 published cases (44%), where always saying “no selectivity” is right for 25. Of the 25 selective cases it got 6 and had 3 backwards, and it called 9 of the other 25 selective. Where all the functionals agreed it was right for 19 of 38. On 24 further cases it got 11, as does that same guess. This tests the slabs, the energies and that rule together, and says nothing of any one energy's accuracy. The simpler comparisons of rates that are given here weren't tested themselves, and neither they nor the methods' agreement should be read as a forecast of whether or where a film grows. Each surface is one small, ideal patch, which is taken to stay as it is. A rate is that of the most reactive site that was found, however scarce, so a face with few such sites can seem as reactive as one with many. Steps, grain boundaries, dirt, later reactions, the precursor's decomposition in the gas and the growth of nuclei are left out, so a ratio of first steps' rates isn't a film's selectivity. This method's transition states missed our check against measurements: r²SCAN+rVV10 put 18 of 19, mostly of small molecules on silicon and metals, lower against the gas than experiments do, and was off by 0.38 eV on average (76% of their mean size, or 3.7 decades in a rate at 250 °C), and rev-vdW-DF2 by 0.30 eV (59%). A second check judged r²SCAN+rVV10's mean errors by pass marks that we fixed beforehand. Its measurements are mostly of small molecules, and its desorptions mostly of weakly bound ones, near 200 K. The 55 free-energy barriers to desorption from metals were 22% off, mostly too high, which passes, but is no better than guessing one value for all (rev-vdW-DF2 was 30% off, mostly too low, and misses). Without Au and Ag r²SCAN+rVV10's error is 32%, which would miss. The 31 on bare oxides and graphite were 18% off, which passes (rev-vdW-DF2 was 29% off, and misses). The 20 prefactors of desorption were 1.5 decades off, mostly too high, which only just passes, but is no better than guessing one value for all. The 16 free-energy barriers to a first reaction on metals were 26% off, mostly too low, which misses (rev-vdW-DF2 was 26% off, mostly too low, and misses). The 14 free-energy barriers to a layer's decomposition on metals were 51% off, mostly too high, which misses, and is no better than guessing one value for all (rev-vdW-DF2 was 50% off, and misses). The worst was four times too high, in a perfect layer that left its fragments no free site, and 3 more layers gave no value. The 10 chances that a precursor reacts at a collision were 4.2 decades off, too high in 8, which misses, and is no better than guessing one value for all (rev-vdW-DF2 was 4.0 decades off, too high in 8, and misses). About half of those references are our estimates from the dose that saturates a face, whereas the calculation is for its best site. The 12 chances that H₂ or CH₄ reacts at a collision with a metal were 1.6 decades off, too high in 12, which passes (rev-vdW-DF2 was 1.0 decades off, too high in 10, and passes). The 43 full layers' densities were 27% off, which misses. On metals the outcome was right for 42 of 43 molecules that react on heating, and 18 of 27 that leave whole, which misses. Another 5 of its slowest cases hadn't ended. No rate was checked for a precursor of Mo, Ru or Hf, on a native oxide, or for any precursor on a layer. The Si₃N₄ slab isn't in its lowest form. The values here count from the slab as it was prepared, unless they say otherwise.", "definitions": "Energies are electronic ones, in eV, with no zero-point term. A binding energy, a top and a reaction energy count from the surface and the molecule apart, and are negative where they lie lower. A reaction's top is its highest saddle, or what stands in for one, and its products may lie higher still. Its barrier is that top above the whole molecule's bound state, as it's given. No barrier was searched between that state and the gas or a path's start, so the desorption barrier is taken as the binding's size. A reaction's values are those of the site where its path was followed, and its product may lie lower at another. A table of the fastest reaction's rates takes each method's own fastest at each temperature. But on a layer each reaction's way in from the gas was followed too, and gives the top where it's the harder step. A layer's loss counts from the intact layer, with any co-reactant apart. It's that of one of the better-held molecules, so a weaker one may go sooner, and the last ones later. A method that has no value for it is given r²SCAN+rVV10's in the fates. Those and the uptakes are a freshly dosed layer's, before any co-reactant. A star marks what is bound to the surface, and ·H a molecule or ligand that has taken up a hydrogen.", "rates": {"about": "Rates are by transition-state theory, from each named method's energies on r²SCAN+rVV10's structures, with a value for each temperature. The spread is the range of the methods' logarithms. rev-vdW-DF2 and optB88-vdW are close kin, so their agreement shows little. Gases are ideal, with their translation, rigid rotation, symmetry number and spin. Calculated vibrations are r²SCAN+rVV10's harmonic ones, of the whole molecule and of the surface's light atoms that it engages. A small imaginary one counts as real, and any under 50 cm⁻¹ is raised to that. Vibrations from the clean face are r²SCAN+rVV10's harmonic ones for the same sort of state without the inhibitor, so they leave out any entropy that crowding takes. Estimated vibrations come from a rule of ours, which turns a gas's rigid motions into soft vibrations and is fitted to calculated ones, so their prefactors are only typical ones. On 919 calculated states, most of them outside that fit, it misses the free energy's thermal part by 12% on average (about 13-fold in a rate at 280 °C), and by far more with bulky ligands, so it's shifted to match a like calculated state where there is one. Every site is taken to cover 0.2 nm², to match the calculated one, to ignore its neighbours and to trap each molecule that strikes it while it's empty. Desorption follows from that by detailed balance. “At once” marks a constant over kT/h, about 10¹³ s⁻¹, where this theory fails and no spread is given. A reaction's rate is how fast an unreacted site is converted for good, if that were its only reaction. A product can fall back until its by-product leaves, or until a further step uses it up, which is assumed to take a second. Only the time that a site spends unreacted is counted, so a rate can exceed that step's. A reaction with no barrier, whose product lies below the bound molecule, is taken straight from the gas, with no wait as that molecule, so its rate is an upper limit. A layer's group that leaves as a molecule counts as lost only once it's in the gas. An H atom that splits off an arriving molecule on a metal is assumed not to return. The rate includes the wait for a molecule, so it can't exceed the collisions, and methods that all reach that limit may still differ on the barrier. Tunnelling, other conformers and a weakly bound molecule's free gliding are left out, so the spread isn't the whole error. These are single steps on an ideal face, and not rates of growth.", "celsius": [250, 400, 550], "pressures_Pa": {"precursor": 10, "inhibitor": 100, "co-reactant": 100}}, "surfaces": {"W(110)": {"is": "bare W(110)", "work_function_eV": {"r²SCAN+rVV10": 4.99}}, "Si₃N₄": {"is": "amorphous Si₃N₄ with 4.3 NH₂ and 4.3 NH per nm²", "note": "This is one patch of 1.2 nm² of one glass, whose sites differ from each other and from other patches'. Its top has tetrahedra that share an edge, which may be unusually reactive.", "slab's_band_edges_from_the_vacuum_eV": {"r²SCAN+rVV10": {"highest_filled": -4.53, "lowest_empty": -0.76}, "HSE06-D3(BJ)": {"highest_filled": -5.15, "lowest_empty": -0.75}}}}, "precursor_on_the_clean_surfaces": {"W(110)": {"cell": "1.13 nm², 64 atoms before the gas, 3×3 k-points and 570 eV", "doubts": ["Some of these results are doubtful; see the notes after them."], "whole_molecule": {"held_by": "3 bonds between its F and the face's W and 3 bonds between its W and the face's W", "shortest_distances_Å": {"its F to the face's W": 2.09, "its W to the face's W": 2.84}, "its_most_stretched_bond": "W–F, by 12%", "bader_charge_of_the_bound_molecule_e": -1.28, "binding_energy_eV": {"r²SCAN+rVV10": -2.19, "rev-vdW-DF2": -1.66, "optB88-vdW": -1.75, "spread": "0.53 eV (24%)"}, "vibrations": "calculated", "desorption": {"log10_prefactor_per_second_at_400_C": 16.7, "log10_rate_constant_per_second": {"r²SCAN+rVV10": [-3.2, 1.3, 4.1], "rev-vdW-DF2": [2.0, 5.3, 7.4], "optB88-vdW": [1.1, 4.6, 6.8], "spread": [5.2, 4.0, 3.3]}}}, "fastest_reaction_by_r²SCAN+rVV10_at_400_C": {"equation": "WF₆ → WF₅* + F* (one of its paths)", "sort": "scission of its W–F bond", "lengths_at_its_top_Å": {"W–F, parting": 2.1}, "bader_charge_of_the_gas's_atoms_at_its_end_e": -2.07, "barrier_eV": {"r²SCAN+rVV10": 0.09, "rev-vdW-DF2": 0.08, "optB88-vdW": 0.1, "spread": "0.02 eV"}, "top_eV": {"r²SCAN+rVV10": -2.1, "rev-vdW-DF2": -1.57, "optB88-vdW": -1.65, "spread": "0.53 eV (25%)"}, "vibrations": "calculated", "log10_prefactor_per_second_at_400_C": 12.3}, "other_reactions": [{"equation": "WF₆ → WF₅* + F* (one of its paths)", "r²SCAN+rVV10": {"top_eV": -0.51}, "notes_on_the_results": {"doubts": ["At 400 °C its product mostly falls back."]}}], "notes_on_the_results": {"doubts": ["The search for poses also met a reacted state (WF₆ → WF₄* + F* + F*) at about -4.1 eV in r²SCAN+rVV10, below the bound molecule and every product on the surface that is given. No path to it is given, so the molecule may be held more firmly than these values and rates suggest."]}}, "Si₃N₄": {"cell": "1.16 nm², 105 atoms before the gas, 1×1 k-points and 570 eV", "doubts": ["Some of these results are doubtful; see the notes after them."], "whole_molecule": {"held_by": "1 bond between its F and the face's Si, 2 bonds between its W and the face's N and 3 hydrogen bonds between its F and the face's H", "shortest_distances_Å": {"its F to the face's Si": 1.81, "its W to the face's N": 2.18, "its F to the face's H": 2.08}, "its_most_stretched_bond": "W–F, by 23%", "bader_charge_of_the_bound_molecule_e": -0.63, "binding_energy_eV": {"r²SCAN+rVV10": -1.37, "rev-vdW-DF2": -1.05, "optB88-vdW": -1.21, "HSE06-D3(BJ)": -1.27, "ωB97M-V": -1.33, "spread": "0.32 eV (23%)"}, "vibrations": "calculated", "desorption": {"log10_prefactor_per_second_at_400_C": 18.7, "log10_rate_constant_per_second": {"r²SCAN+rVV10": [7.1, 9.7, 11.3], "rev-vdW-DF2": [10.2, 12.1, "at once"], "optB88-vdW": [8.6, 10.9, 12.3], "HSE06-D3(BJ)": [8.1, 10.5, 12.0], "ωB97M-V": [7.4, 10.0, 11.6], "spread": [3.1, 2.4, null]}}}, "fastest_reaction_by_r²SCAN+rVV10_at_400_C": {"equation": "N–H* + WF₆ → N–WF₅* + HF", "doubts": ["Some of these results are doubtful; see the notes after them."], "sort": "exchange of its F with the face's N–H", "lengths_at_its_top_Å": {"N–H, parting": 3.68, "W–F, parting": 3.58, "W–N, forming": 1.92}, "barrier_eV": {"r²SCAN+rVV10": 0.93, "rev-vdW-DF2": 0.73, "optB88-vdW": 0.72, "HSE06-D3(BJ)": 0.63, "spread": "0.30 eV (32%)"}, "top_eV": {"r²SCAN+rVV10": -0.44, "rev-vdW-DF2": -0.32, "optB88-vdW": -0.49, "HSE06-D3(BJ)": -0.64, "spread": "0.32 eV (73%)"}, "reaction_energy_with_the_by_product_in_the_gas_eV": {"r²SCAN+rVV10": -0.14, "rev-vdW-DF2": -0.11, "optB88-vdW": -0.24, "HSE06-D3(BJ)": -0.44, "spread": "0.33 eV (236%)"}, "desorption_barrier_of_the_by_product_eV": {"r²SCAN+rVV10": 0.35, "rev-vdW-DF2": 0.28, "optB88-vdW": 0.32, "HSE06-D3(BJ)": 0.27, "spread": "0.08 eV (23%)"}, "vibrations": "calculated", "log10_prefactor_per_second_at_400_C": 15.9, "notes_on_the_results": {"doubts": ["Its saddle is very loose, or another motion's."]}}, "other_reactions": [{"equation": "WF₆ → WF₅* + F*, opening one of the face's Si–N bonds", "doubts": ["Some of these results are doubtful; see the notes after them."], "r²SCAN+rVV10": {"top_eV": -0.54}, "notes_on_the_results": {"doubts": ["At 400 °C its product mostly falls back.", "Its top has no imaginary vibration among the atoms that were moved, so it's very flat, or needs more of the face to move.", "One of its bonds parts where no saddle was located, so its saddle is that of another stage."]}}], "notes_on_the_results": {"doubts": ["The bound molecule has a bond far longer than in the gas (W–F, by 23%), so it's only loosely called whole."]}}}, "inhibitor_on_the_clean_surfaces": {"W(110)": {"cell": "1.13 nm², 64 atoms before the gas, 3×3 k-points and 540 eV", "whole_molecule": {"held_by": "2 bonds between its O and the face's W and 6 bonds between its C and the face's W", "shortest_distances_Å": {"its O to the face's W": 2.01, "its C to the face's W": 2.2}, "its_most_stretched_bond": "C–O, by 11%", "bader_charge_of_the_bound_molecule_e": -1.36, "binding_energy_eV": {"r²SCAN+rVV10": -3.12, "rev-vdW-DF2": -2.61, "optB88-vdW": -2.42, "spread": "0.70 eV (22%)"}, "vibrations": "calculated", "desorption": {"log10_prefactor_per_second_at_400_C": 20.3, "log10_rate_constant_per_second": {"r²SCAN+rVV10": [-9.7, -2.9, 1.3], "rev-vdW-DF2": [-4.7, 0.9, 4.4], "optB88-vdW": [-2.9, 2.3, 5.6], "spread": [6.8, 5.2, 4.3]}}}, "fastest_reaction_by_r²SCAN+rVV10_at_400_C": {"equation": "Hacac → C₅H₇O₂* + H*, by C–H scission", "doubts": ["Some of these results are doubtful; see the notes after them."], "sort": "scission of one of its C–H bonds", "lengths_at_its_top_Å": {"C–H, parting": 1.46}, "bader_charge_of_the_gas's_atoms_at_its_end_e": -1.91, "barrier_eV": {"r²SCAN+rVV10": 0.19, "rev-vdW-DF2": 0.18, "optB88-vdW": 0.21, "spread": "0.03 eV (16%)"}, "vibrations": "calculated", "log10_prefactor_per_second_at_400_C": 13.3, "notes_on_the_results": {"doubts": ["Its reaction energy is that of a lower form of the product, to which no way was calculated."]}}, "log10_rate_of_the_fastest_reaction_per_site_per_second": {"r²SCAN+rVV10": [5.4, 5.3, 5.3], "rev-vdW-DF2": [5.4, 5.3, 5.3], "optB88-vdW": [5.4, 5.3, 5.3], "spread": [0.0, 0.0, 0.0]}, "other_reactions": [{"equation": "Hacac → acac* + H*, by O–H scission"}]}, "Si₃N₄": {"cell": "1.16 nm², 105 atoms before the gas, 1×1 k-points and 540 eV", "whole_molecule": {"held_by": "2 hydrogen bonds between its O and the face's H", "shortest_distances_Å": {"its O to the face's H": 2.11}, "bader_charge_of_the_bound_molecule_e": 0.0, "binding_energy_eV": {"r²SCAN+rVV10": -0.72, "rev-vdW-DF2": -0.67, "optB88-vdW": -0.85, "HSE06-D3(BJ)": -0.76, "ωB97M-V": -0.76, "spread": "0.18 eV (25%)"}, "vibrations": "calculated", "desorption": {"log10_prefactor_per_second_at_400_C": 17.1, "log10_rate_constant_per_second": {"r²SCAN+rVV10": [11.6, 12.8, "at once"], "rev-vdW-DF2": [12.0, "at once", "at once"], "optB88-vdW": [10.3, 11.9, 12.8], "HSE06-D3(BJ)": [11.2, 12.5, "at once"], "ωB97M-V": [11.1, 12.5, "at once"], "spread": [1.7, null, null]}}}, "fastest_reaction_by_r²SCAN+rVV10_at_400_C": {"equation": "NH₂* + Hacac → acac* + NH₃ (one of its paths)", "doubts": ["Its top is the highest structure on the lowest way through all that DFT's search calculated, and may be no true saddle.", "Some of these results are doubtful; see the notes after them."], "sort": "condensation of its O–H with the face's N–H group", "lengths_at_its_top_Å": {"O–H, parting": 1.83, "H–N, forming": 1.02, "Si–O, forming": 1.73}, "barrier_eV": {"r²SCAN+rVV10": 1.0, "rev-vdW-DF2": 1.08, "optB88-vdW": 1.03, "HSE06-D3(BJ)": 1.06, "ωB97M-V": 0.92, "spread": "0.16 eV (16%)"}, "reaction_energy_with_the_by_product_in_the_gas_eV": {"r²SCAN+rVV10": -0.43, "rev-vdW-DF2": -0.37, "optB88-vdW": -0.56, "HSE06-D3(BJ)": -0.5, "ωB97M-V": -0.58, "spread": "0.21 eV (49%)"}, "vibrations": "calculated", "log10_prefactor_per_second_at_400_C": 11.9, "notes_on_the_results": {"doubts": ["An approximate top stands in for its transition state, so its rate is rough."]}}, "log10_rate_of_the_fastest_reaction_per_site_per_second": {"r²SCAN+rVV10": [-4.3, -3.4, -2.8], "rev-vdW-DF2": [-5.5, -4.3, -3.6], "optB88-vdW": [-3.4, -2.7, -2.2], "HSE06-D3(BJ)": [-4.5, -3.6, -2.9], "ωB97M-V": [-3.1, -2.4, -2.0], "spread": [2.4, 1.9, 1.6]}, "other_reactions": [{"equation": "Hacac → acac* + H*, by O–H scission, opening one of the face's Si–N bonds", "notes_on_the_results": {"doubts": ["At 400 °C its product mostly falls back."]}}, {"equation": "NH₂* + Hacac → acac* + NH₃ (one of its paths)", "r²SCAN+rVV10": {"reaction_energy_with_the_by_product_in_the_gas_eV": -0.04, "the_same_with_the_product_settled_to_a_lower_form_which_the_rates_do_not_use_eV": -0.2}}]}}, "inhibitor_layers": {"W(110)": {"form": "a layer of C₅H₇O₂ from Hacac, held by C–W and O–W bonds (Hacac → C₅H₇O₂* + ½ H₂)", "molecules_in_the_cell": 4, "molecules_per_nm2": 2.7, "height_Å": 4.1, "bonds_to_the_face": {"C–W": {"for_each_molecule": 4.0, "mean_Å": 2.34}, "O–W": {"for_each_molecule": 4.5, "mean_Å": 2.16}}, "share_of_the_face_hidden_from_above": 0.91, "widest_opening_from_above_Å": 1.3, "widest_opening_with_one_missing_Å": 5.1, "energy_of_adding_the_first_eV": {"r²SCAN+rVV10": -3.42, "rev-vdW-DF2": -3.03, "optB88-vdW": -3.04, "spread": "0.39 eV (11%)"}, "loss_by_H₂": {"equation": "C₅H₇O₂* + H₂ → Hacac + H*", "doubts": ["Some of these results are doubtful; see the notes after them."], "top_eV": {"r²SCAN+rVV10": 0.43, "rev-vdW-DF2": 0.52, "optB88-vdW": 0.63, "spread": "0.20 eV (47%)"}, "note": "In r²SCAN+rVV10 its top is crossed far faster than this, and the rate is set by the escape of what leaves.", "reaction_energy_with_the_by_product_adsorbed_eV": {"r²SCAN+rVV10": -0.29, "rev-vdW-DF2": -0.16, "optB88-vdW": -0.09, "spread": "0.20 eV (69%)"}, "reaction_energy_with_the_by_product_in_the_gas_eV": {"r²SCAN+rVV10": 2.28, "rev-vdW-DF2": 2.05, "optB88-vdW": 2.12, "spread": "0.23 eV (10%)"}, "vibrations": "calculated", "log10_rate_per_molecule_per_second": {"r²SCAN+rVV10": [-14.3, -7.2, -3.9], "rev-vdW-DF2": [-10.5, -5.3, -2.5], "optB88-vdW": [-10.8, -5.8, -2.9], "spread": [3.8, 1.9, 1.4]}, "notes_on_the_results": {"doubts": ["The layer is crowded, in that its weakest molecule gains 0.5 eV less than a lone one in r²SCAN+rVV10. Any one molecule's loss can relieve that, so a fast loss may only thin the layer."]}}}, "Si₃N₄": {"form": "a layer of C₅H₇O₂ from Hacac, held by O–Si bonds, in place of some of the face's NH₂ (Hacac + NH₂* → C₅H₇O₂* + NH₃)", "molecules_in_the_cell": 4, "molecules_per_nm2": 3.4, "height_Å": 4.0, "bonds_to_the_face": {"O–Si": {"for_each_molecule": 1.0, "mean_Å": 1.68}}, "hydrogen_bonds": {"the face's N–H to its O": {"for_each_molecule": 1.0, "mean_Å": 2.02}}, "share_of_the_face_hidden_from_above": 0.93, "widest_opening_from_above_Å": 1.2, "widest_opening_with_one_missing_Å": 3.9, "face's_protons_left_in_the_cell": {"N–H": 7}, "energy_of_adding_the_first_eV": {"r²SCAN+rVV10": -0.43, "rev-vdW-DF2": -0.37, "optB88-vdW": -0.56, "HSE06-D3(BJ)": -0.5, "ωB97M-V": -0.58, "spread": "0.21 eV (49%)"}, "notes_on_the_results": {"doubts": ["By r²SCAN+rVV10 this form wouldn't be taken up in 100 s at 100 Pa and then stay for a second, between 100 and 300 °C, so the layer may not form."]}}}, "precursor_on_a_full_layer": {"W(110)": {"cell": "1.48 nm², with 140 atoms in the slab and its layer, 2×2 k-points and a cutoff of 570 eV", "doubts": ["Some of these results are doubtful; see the notes after them."], "not_searched": ["The clean face's reaction WF₆ → WF₅* + F* wasn't searched here."], "whole_molecule": {"held_by": "the charge that it has traded with the surface, with no bond or hydrogen bond, going by distances", "shortest_distances_Å": {"its F to an inhibitor's H": 2.18}, "height_of_its_W_above_the_undisturbed_layer's_highest_heavy_atom_Å": 2.7, "bader_charge_of_the_bound_molecule_e": -0.5, "binding_energy_eV": {"r²SCAN+rVV10": -0.78, "rev-vdW-DF2": -0.65, "optB88-vdW": -0.83, "spread": "0.18 eV (23%)"}, "vibrations": "estimated", "desorption": {"log10_prefactor_per_second_at_400_C": 15.5, "log10_rate_constant_per_second": {"r²SCAN+rVV10": [9.3, 10.7, 11.6], "rev-vdW-DF2": [10.6, 11.7, 12.4], "optB88-vdW": [8.8, 10.3, 11.3], "spread": [1.8, 1.4, 1.1]}}}, "fastest_reaction_by_r²SCAN+rVV10_at_400_C": {"equation": "[C₅H₇O₂]* + WF₆ → F* + [C₅H₇O₂]WF₅*, where the inhibitor's group is in square brackets", "doubts": ["Some of these results are doubtful; see the notes after them."], "sort": "an attack at the O that anchors the inhibitor, with a ligand going to the face's W", "lengths_at_its_top_Å": {"W–F, parting": 2.43, "W–O, forming": 2.08}, "barrier_eV": {"r²SCAN+rVV10": 1.4, "rev-vdW-DF2": 1.67, "optB88-vdW": 1.6, "spread": "0.27 eV (19%)"}, "top_eV": {"r²SCAN+rVV10": 0.62, "rev-vdW-DF2": 1.02, "optB88-vdW": 0.76, "spread": "0.40 eV (65%)"}, "reaction_energy_eV": {"r²SCAN+rVV10": -0.16, "rev-vdW-DF2": 0.03, "optB88-vdW": -0.19, "spread": "0.22 eV (138%)"}, "vibrations": "estimated", "log10_prefactor_per_second_at_400_C": 11.0, "notes_on_the_results": {"doubts": ["By r²SCAN+rVV10 at 400 °C its product mostly falls back, so its rate rests on the assumed further step, and would be higher if that is quicker."]}}, "log10_rate_of_the_fastest_reaction_per_site_per_second": {"r²SCAN+rVV10": [-11.9, -12.1, -12.2], "rev-vdW-DF2": [-13.8, -13.6, -13.4], "optB88-vdW": [-11.7, -12.0, -12.1], "spread": [2.1, 1.6, 1.3]}, "other_reactions": [{"equation": "WF₆ → WF₅* + F*", "doubts": ["Some of these results are doubtful; see the notes after them."], "r²SCAN+rVV10": {"top_eV": 0.36, "reaction_energy_eV": 0.18}, "notes_on_the_results": {"doubts": ["At 400 °C its product mostly falls back.", "The search moved inhibitors by up to 2.4 Å across the face, and the energies include that. No barrier to those moves was calculated, so the layer may block more than this shows."]}}], "notes_on_the_results": {"doubts": ["The bound precursor is partly or wholly an ion, with no bond to the face or the layer. Such ions repel, so this binding holds only for about one to a cell, and doesn't show that they would fill the sites. No hybrid checked that transfer of charge, which semilocal functionals tend to overstate."]}}, "Si₃N₄": "It isn't given here, since this layer isn't shown to stay at any of these temperatures, by any of the methods."}, "precursor_on_a_layer_with_one_molecule_missing": {"W(110)": {"cell": "1.48 nm², with 126 atoms in the slab and its layer, 2×2 k-points and a cutoff of 570 eV", "not_searched": ["No further reaction was searched, since in the learned potential the precursor reacts freely with the face itself."], "whole_molecule": {"held_by": "bonding of its W to the face's W and bonding of its F to the face's W", "shortest_distances_Å": {"its F to the face's W": 2.05, "its W to the face's W": 2.71}, "height_of_its_W_above_the_undisturbed_layer's_highest_heavy_atom_Å": -0.8, "bader_charge_of_the_bound_molecule_e": -1.82, "binding_energy_eV": {"r²SCAN+rVV10": -2.59, "rev-vdW-DF2": -2.02, "optB88-vdW": -2.2, "spread": "0.57 eV (22%)"}, "vibrations": "estimated", "desorption": {"log10_prefactor_per_second_at_400_C": 17.7, "log10_rate_constant_per_second": {"r²SCAN+rVV10": [-6.6, -1.1, 2.3], "rev-vdW-DF2": [-1.1, 3.1, 5.7], "optB88-vdW": [-2.9, 1.7, 4.6], "spread": [5.5, 4.2, 3.4]}}}, "fastest_reaction_by_r²SCAN+rVV10_at_400_C": {"equation": "WF₆ → its products* (W–F parted)", "doubts": ["Some of these results are doubtful; see the notes after them."], "sort": "the reaction of a pose as DFT relaxed it", "reaction_energy_eV": {"r²SCAN+rVV10": -3.57, "rev-vdW-DF2": -2.84, "optB88-vdW": -2.97, "spread": "0.73 eV (20%)"}, "vibrations": "estimated", "notes_on_the_results": {"doubts": ["No barrier was found on the path to its product, so its rate is an upper limit.", "That nothing hinders its way from the gas is the learned potential's finding alone."]}}, "log10_rate_of_the_fastest_reaction_per_site_per_second": {"r²SCAN+rVV10": [4.1, 4.1, 4.0], "rev-vdW-DF2": [4.1, 4.1, 4.0], "optB88-vdW": [4.1, 4.1, 4.0], "spread": [0.0, 0.0, 0.0]}, "other_reactions": [{"equation": "WF₆ → WF₅* + F*", "doubts": ["Some of these results are doubtful; see the notes after them."], "r²SCAN+rVV10": {"reaction_energy_eV": -4.29}, "notes_on_the_results": {"doubts": ["Its saddle wasn't followed down to the reactants and the products."]}}]}, "Si₃N₄": "It isn't given here, since this layer isn't shown to stay at any of these temperatures, by any of the methods."}, "comparison": {"about": "These are calculated steps on ideal slabs, and no forecast of whether or where a film grows, even where the methods agree. A rule that we built on such steps called 22 of 50 published cases of selective deposition rightly (44%), where always saying “no selectivity” gets 25. What follows comes from the same states as the rates above. The precursor's uptake is how often an empty site gains it for at least a second. Where the bound molecule stays that long, every collision is assumed to count, less any that a calculated saddle before that state turns back. Otherwise it's the collisions times the chance of its likeliest reaction that leaves its central atom there. It has a range where a product can fall back or carry that atom off, or where the whole molecule, if it ignored its neighbours, would fill most sites but leaves within a second, as the further step that uses that state up takes a second or no time. Where r²SCAN+rVV10 has a by-product leave within that second, its calculated exit is the further step, and gives no range. By our own criterion the inhibitor stays where a lone molecule takes the layer's form within 100 s at 100 Pa, and then can't return to the gas within a second. A form that loses an H to a metal, or an acidic one to a bare metallic nitride's N or a metal's adsorbed O (whose hop to the metal is assumed), stays instead unless it's over 0.2 eV uphill in free energy, with that H adsorbed or gone as H₂ at 0.1 Pa, and always where we lack the H's energy. The layer is then taken to be complete, unless heat removes one of its molecules, or takes one over the top of a scission on a metal (other than a β hydrogen's), within a second, which may only thin it, and the precursor then has no rate. Nor has it where a form that wouldn't last crosses such a top, or loses one of two fragments other than H, sooner than it returns to the gas. Otherwise, where no form stays the surface is taken to be clean, though a few molecules may still break there, and where only another form does, whose layer wasn't calculated, the precursor has no rate. A layer is full by our own cut-off on what a further molecule gains, and a missing molecule's site is as it was before the inhibitor came. Further bonds, cross-links and reactions of a molecule's leftover ligands are left out, and only a few sorts of loss were searched. A form that has given off a by-product is assumed not to return, though on a hydroxylated oxide it might, by taking a neighbouring OH's proton.", "the_inhibitor's_fate": {"W(110)": {"note": "These leave out its decomposition, which has no calculated rate.", "r²SCAN+rVV10": ["stays unless it decomposes", "stays unless it decomposes", "stays unless it decomposes"], "rev-vdW-DF2": ["stays unless it decomposes", "stays unless it decomposes", "stays unless it decomposes"], "optB88-vdW": ["stays unless it decomposes", "stays unless it decomposes", "stays unless it decomposes"]}, "Si₃N₄": {"r²SCAN+rVV10": ["reacts too slowly to stay", "reacts too slowly to stay", "reacts too slowly to stay"], "rev-vdW-DF2": ["reacts too slowly to stay", "reacts too slowly to stay", "reacts too slowly to stay"], "optB88-vdW": ["reacts too slowly to stay", "reacts too slowly to stay", "reacts too slowly to stay"], "HSE06-D3(BJ)": ["reacts too slowly to stay", "reacts too slowly to stay", "reacts too slowly to stay"], "ωB97M-V": ["reacts too slowly to stay", "reacts too slowly to stay", "reacts too slowly to stay"]}}, "log10_of_the_precursor's_uptake_on_W(110)_over_that_on_Si₃N₄": {"without the inhibitor": {"r²SCAN+rVV10": [0.2, 0.5, 0.8], "rev-vdW-DF2": [0.7, 1.2, 1.4], "optB88-vdW": [0.0, 0.3, 0.5], "spread": [0.7, 0.9, 0.9]}}, "at_400_C": {"the inhibitor": "By r²SCAN+rVV10, on W(110) the inhibitor stays unless it decomposes, and on Si₃N₄ it reacts too slowly to stay. On W(110) the layer's form comes from scission of its O–H bond, but a lone molecule mostly reacts by scission of one of its C–H bonds, from which no way to that form was calculated. On W(110) no rate is given for the layer's loss by heat. On Si₃N₄ the inhibitor would react in about 10^3.4 s, so a longer dose or a slightly lower barrier would leave some of it. On Si₃N₄ the inhibitor's own barrier is rough, as its top is no saddle. The film's own surface is like W(110), so in this model further doses of the inhibitor would fare on the film as they do there.", "without the inhibitor": "By r²SCAN+rVV10, on W(110) the precursor is taken up by reacting (WF₆ → WF₅* + F* (one of its paths)), at about 10^4 s⁻¹. On Si₃N₄ the precursor is taken up by reacting (N–H* + WF₆ → N–WF₅* + HF), at about 10^4 s⁻¹. Its calculated uptake is within tenfold on the two by r²SCAN+rVV10 and optB88-vdW, but at least tenfold faster on W(110) by rev-vdW-DF2. It's over 1 s⁻¹ on both by all 3 methods."}}, "run_times": {"about": "Measured hours of all the calculations that this pair draws on, most of which other records share. A card is a GPU.", "programs": ["dft", "dft", "PET-MAD-S 1.6.0", "simple-dftd3 1.7"], "r²SCAN+rVV10": {"core_hours": 1500.66, "card_hours": 0.22}, "rev-vdW-DF2": {"core_hours": 155.68}, "optB88-vdW": {"core_hours": 158.26}, "HSE06-D3(BJ)": {"core_hours": 5.59, "card_hours": 0.12}, "ωB97M-V": {"core_hours": 12.84, "card_hours": 0.18}, "searches, and other runs": {"core_hours": 480.92, "card_hours": 0.27}}}